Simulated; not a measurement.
{"formula": "SrLaAl", "space_group": "Cmcm", "property": "magnetic moments under pressure", "method": {"name": "r²SCAN, from cells of slightly less and more volume with the shape and atoms relaxed, at 0 K", "program": "dft", "known_error": "In our tests of r²SCAN on three strongly magnetic metals, the net moment's fall with pressure was within 12% of the measured one in two of them, but three times too small in YFe₂, and in 29 crystals whose d ln m/d ln V was 1 or more, another meta-GGA found no magnetic order in half, and typically differed by a factor of two in the rest."}, "notes": ["The remaining notes are on the crystal's structure and ground state.", "r²SCAN can give a metal moments that are too large, or that the real one lacks, and can choose the wrong order."], "caution": "The crystal's structure or ground state is in some doubt; see the notes after the results.", "structure": {"cell": {"a": 4.658, "b": 22.763, "c": 4.397}, "sites": [["Sr", "4c", 0, 0.1867, 0.25], ["La", "4c", 0, 0.4299, 0.25], ["Al", "4c", 0, 0.0338, 0.25]], "relaxed_in": "r²SCAN", "starting_structure": "a calculated one from the Alexandria database"}, "values": {"log_moment_slope_with_log_volume": 0.15, "hydrostatic_bulk_modulus_GPa": 22.1}, "ground_state": {"method": "r²SCAN", "program": "dft", "energy_above_hull_meV_per_atom": 63, "magnetic_order": "ferromagnetic", "kind_of_order_is_decided_in_this_method": false}, "notes_on_the_results": {"notes": ["With 2% less and more volume (steps of 0.02 in ln V), and the shape and atoms relaxed, in the same magnetic order, the pressure changes by +0.46 and −0.43 GPa, which is a bulk modulus of 22.1 GPa. Each 1% of volume changes a by 0.27%, b by 0.54% and c by 0.20%.", "The integral of the spin density's size, which is 0.40 μB per atom, changes by −0.36% when squeezed and by +0.23% when stretched, so d ln m/d ln V is 0.15. The net moment changes by +0.013 and −0.013 μB per formula unit.", "The remaining notes are on the crystal's structure and ground state.", "The magnetic order is undecided, since a rougher run with opposed spins, which are slight within the atomic spheres, ended near or below parallel spins and wasn't followed up."]}, "run_times": {"this_property": ["r²SCAN relaxation in a fixed cell, 6 runs (6 atoms, 432 k-points, spin-polarised): from 21 s (1 step) to 47 s (3 steps) on 16 vCPUs, summing to 3.1 min."]}}